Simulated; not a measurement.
{"formula": "La8C3NCl4", "space_group": "R-3m", "property": "orbital make-up of the electronic states", "method": {"name": "r²SCAN, with Löwdin's projections of the states", "program": "our DFT code", "known_error": "In our tests on 61 crystals, our DFT code and VASP agreed within 0.05 eV on a centre and 1 point on a share nine times in ten, but another choice of orbitals often changes a share by 10 to 60% of itself, and typically moves a centre by 0.1 eV, or by 0.3 for an early metal's d and 0.7 for a metal's p."}, "notes": ["Our DFT code projects the states on free atoms' orbitals, made orthogonal by Löwdin's method, and our own script averages over energy, so counts and shares are approximate.", "A shell's centre is the mean energy of the middle 80% of its filled states, over all its element's atoms, and its marks are the means around their 10% and 90% points. Its count includes its share of the bonds, so a formally empty shell has one too.", "What a shell has below the lowest energy that is counted, as in the 2s bands of N, O and F, is left out, so its count can be short.", "Energies are from the Fermi level, and states are counted down to −12 eV. A shell may have gaps between its marks, so its centre is a mean and needn't be a level. Weight in a distant band can pull a mark far out, and the centre too.", "Densities of states are of both spins, and are converged to about 5%, except beside narrow peaks and in dips. Those at the Fermi level are averaged over about 0.1 eV, so beside a steep edge they take in its tail.", "The rest of the states lies in shells that aren't named, such as most elements' outer s, or in no orbital, as between the atoms. Most metals' empty p shells aren't projected on, so their neighbours' counts and shares take in part of that weight.", "The d shell of La is wide enough to take in part of the neighbours' states, so its weight in the filled states and at the Fermi level can be too high.", "The f shell of La is empty in the free atom, so its count is mixed in from other states, and its weight in the filled states and at the Fermi level depends much on the projection."], "structure": {"cell": {"a": 7.67, "c": 21.881}, "sites": [["La", "6c", 0, 0, 0.2317], ["La", "18h", 0.1652, 0.8348, 0.5641], ["C", "9d", 0.5, 0, 0.5], ["N", "3b", 0, 0, 0.5], ["Cl", "3a", 0, 0, 0], ["Cl", "9e", 0.5, 0, 0]], "relaxed_in": "r²SCAN", "starting_structure": "a calculated one from the Alexandria database"}, "values": {"filled_shells": {"La 5d": {"electrons_per_atom": 1.9, "centre_eV": -2.27, "lower_mark_eV": -7.6, "upper_mark_eV": -0.3}, "La 4f": {"electrons_per_atom": 0.2, "centre_eV": -2.27, "lower_mark_eV": -7.0, "upper_mark_eV": -0.3}, "C 2p": {"electrons_per_atom": 3.1, "centre_eV": -1.71, "lower_mark_eV": -2.3, "upper_mark_eV": -1.3}, "N 2p": {"electrons_per_atom": 3.9, "centre_eV": -3.09, "lower_mark_eV": -3.3, "upper_mark_eV": -2.5}, "Cl 3p": {"electrons_per_atom": 5.3, "centre_eV": -6.54, "lower_mark_eV": -7.0, "upper_mark_eV": -5.9}}, "states_at_the_fermi_level_per_eV_per_atom": 0.39, "mean_states_per_eV_per_atom_in_ranges_from_the_fermi_level": {"−1.5 to 0 eV": 0.35, "−0.3 to 0 eV": 0.42, "0 to 0.3 eV": 0.33, "0 to 1.5 eV": 0.49}, "shares_at_the_fermi_level_percent": {"La 5d": 83, "La 4f": 9, "C 2p": 2, "Cl 3p": 2, "the rest": 3}, "states_at_the_fermi_level_per_eV_per_atom_of_its_element": {"La 5d": 0.66, "La 4f": 0.075, "C 2p": 0.049, "N 2p": 0.019, "Cl 3p": 0.027}}, "ground_state": {"method": "r²SCAN", "program": "our DFT code", "energy_above_hull_meV_per_atom": 1, "magnetic_order": "none"}, "notes_on_the_results": {"notes": ["Within 1.5 eV of the Fermi level the density of states, per eV and atom and averaged over about 0.1 eV, is highest (0.93) at the lower end of that range. Within 1.5 eV of the Fermi level it is lowest (0.10) at −1.05 eV."]}, "run_times": {"this_property": ["Our DFT code, r²SCAN single point with density of states (16 atoms, 6×6×6 k-mesh, 11×11×11 k-mesh for the density of states): 66 s on 16 vCPUs (Intel Xeon)."]}}